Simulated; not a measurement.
{"formula": "PbAsO2Cl", "space_group": "P2_12_12_1", "property": "refractive index and optical absorption", "method": {"name": "r²SCAN by independent particles, moved to HSE06's gap, without excitons, local fields, phonons or spin–orbit coupling", "program": "dft", "known_error": "In our tests on 54 crystals with direct gaps over 1.2 eV, it missed the refractive index measured below the gap by 3% on average, while Abbe numbers were about a quarter too high, and absorption near the edge was often only half the measured."}, "notes": ["If p, d or f levels of Pb form a band edge, spin–orbit coupling mixes them, which can brighten a weak or forbidden transition, though not one that parity forbids.", "The onsets share the error of HSE06's gap. In our tests on ten halides of Tl or Pb, HSE06 without spin–orbit coupling missed the measured gap by 0.3 eV on average, either way.", "In our tests on five halides of Tl or Pb, HSE06's gap with the coupling was 0.4 to 1.0 eV narrower than the measured one.", "The remaining notes are on the crystal's structure and ground state.", "The gap in r²SCAN is typically 20 to 30% too narrow, by our tests.", "With spin–orbit coupling a gap in r²SCAN is usually too narrow, so it needn't be nearer the real one than the gap without."], "caution": "Some of these results are doubtful; see the notes after them.", "structure": {"cell": {"a": 7.007, "b": 9.985, "c": 11.449}, "sites": [["Pb", "4a", 0.0751, 0.0021, 0.4914], ["Pb", "4a", 0.1611, 0.3364, 0.7147], ["As", "4a", 0.0813, 0.6191, 0.4659], ["As", "4a", 0.1982, 0.3074, 0.1995], ["O", "4a", 0.0337, 0.7458, 0.3533], ["O", "4a", 0.1605, 0.4738, 0.1581], ["O", "4a", 0.1657, 0.745, 0.5709], ["O", "4a", 0.2016, 0.4268, 0.9051], ["Cl", "4a", 0.0663, 0.7652, 0.0314], ["Cl", "4a", 0.1551, 0.0203, 0.7587]], "relaxed_in": "r²SCAN", "starting_structure": "a measured one from the Crystallography Open Database"}, "values": {"refractive_index_at_long_wavelengths": 2.07, "electronic_permittivity": 4.29, "refractive_index_at_589_nm": 2.14, "refractive_index_at_589_nm_by_polarisation": {"along a": 2.13, "along b": 2.16, "along c": 2.12}, "birefringence_at_long_wavelengths": 0.035, "birefringence_at_589_nm": 0.038, "abbe_number": 23, "onset_of_direct_absorption_at_1_per_μm_eV": 4.58, "onset_above_band_gap_eV": 0.11, "onset_of_direct_absorption_at_10_per_μm_eV": 4.79, "direct_absorption_at_589_nm_per_μm": 0, "efficiency_of_an_ideal_solar_cell_0.5_μm_thick_by_direct_absorption_percent": 0.0}, "ground_state": {"method": "r²SCAN", "program": "dft", "energy_above_hull_meV_per_atom": 0, "magnetic_order": "none"}, "notes_on_the_results": {"notes": ["Every transition is moved up by 0.64 eV, which makes the least direct gap 4.48 eV, as in HSE06. That is also its band gap.", "The transition across r²SCAN's least direct gap, at Γ, is forbidden or nearly so: its Kane energy 2|p|²/m is under 0.01 eV. The first transition at that point whose mean Kane energy is 1 eV or more lies 0.34 eV higher.", "The polarisations' onsets lie close together: their spread, from where one reaches 1 per μm to where all do, is 0.05 eV.", "Up to 11 eV, the mean ε₂, smoothed by 0.1 eV, has a peak of 7.3 at 6.5 eV.", "Spin–orbit coupling, which is left out, narrows the least direct gap by 0.55 eV, and may move the onsets by as much.", "The remaining notes are on the crystal's structure and ground state.", "The ground state's band edges weren't searched for again with spin–orbit coupling, so its gap with that may be too wide."]}, "run_times": {"this_property": ["HSE06 single point with band energies (40 atoms, 8 k-points, bands at 4 k-points): 35 s on 32 vCPUs (AMD EPYC).", "r²SCAN single point with independent-particle optics (40 atoms, 24 k-points, 12-point k-mesh for the optics, 345 bands, k·p interpolation between the k-points): 4.8 min on 4 vCPUs (AMD EPYC).", "r²SCAN single point with independent-particle optics (40 atoms, 24 k-points, 1 k-point for the optics, 81 empty bands): 43 s on 16 vCPUs (AMD EPYC).", "Together these used 49 vCPU-minutes."]}}